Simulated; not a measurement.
{"material": "amorphous SiO₂/largely crystalline HfO₂ with an oxide layer of V", "family": "dipole layers between amorphous silica and largely crystalline hafnia", "design": {"dopant": "V", "codopant": null, "share": 50}, "added_cations_1e14_per_cm2": {"V": 7.26}, "method": "Learned potentials made this structure. NEP89 quenched the two films, and PET-MAD relaxed them, and then, with every mass set to 25 u, melted the middle of the stack at 5000 K, held it at 3200 K for 4.5 ps, cooled it to 1400 K in 9 ps and then to 100 K, and relaxed it. r²SCAN at 500 eV (PAW, Γ point, dipole correction) then relaxed it for up to 12 steps, towards 0.12 eV/Å. Atoms tagged 0 stayed where the potentials put them, and those tagged 2 moved as one body. The undoped stacks' and crystalline oxides' values were calculated beforehand in the DFT code, with the same PAW files. A threshold shift is the vacuum step of a blank, which is the same stack with a layer of HfO₂, less this stack's.", "check_against_measurements": "This method missed its check: for six elements, differences between mean shifts were 0.32 V off, where 0.25 was allowed and predicting no change gives 0.44. That supports a large change's direction, and not its size. The other quantities are unchecked. No measured shift was compared for V.", "limits": "There is no silicon channel, gate metal or fixed charge, and the layer was put at the interface by hand. The potentials have no explicit long-range electrostatics. PET-MAD's energies favour large dipoles more than r²SCAN's do, so it probably exaggerates differences between layers. The slab's free faces can set its gap. The melt's height is fixed by an assumed volume for each oxide, which the added thickness mostly repeats.", "note": "This is one small glass. Its step scatters from glass to glass by 0.6 to 1.2 V, depending on the layer, so only the mean of many is a prediction. A state's shares are as the DFT code divides it among the atoms, and another division would give other shares.", "zero_of_the_shifts": "The blank only adds HfO₂ to HfO₂, which should shift nothing, yet its vacuum step lies 0.26 ± 0.05 V from that of the stack with no layer, for an unknown cause. So the zero of these shifts is unsure by about that much, and those from the blank were mostly more negative than the measured ones.", "threshold_shift_of_all_cells_V": {"mean": -0.254, "standard_error": 0.067, "cells": 125, "mean_from_the_stack_with_no_layer": 0.003}, "r2SCAN": {"vacuum_step_hafnia_less_silica_eV": -1.347, "slab_gap_eV": 1.907, "highest_filled_state_shares": {"Si": 0.0, "O": 0.93, "Hf": 0.06, "V": 0.01}, "lowest_empty_state_shares": {"Si": 0.01, "O": 0.27, "Hf": 0.0, "V": 0.71}, "threshold_shift_V": -0.279, "largest_force_left_eV_per_angstrom": 0.088, "dopants": {"V": {"effective_coordination_number": 4.13, "oxygen_bond_angstrom": 1.746, "share_of_its_oxygens_on_Si": 0.26, "share_of_its_oxygens_on_Hf": 0.52}}, "Si_O_Si_bridges": 44, "oxygens_on_one_Si": 8, "O_O_bonds": 0}, "structure_from_the_learned_potentials": {"cell_angstrom": [10.5, 10.5, 30.0], "elements": "Si Si O O Si O O Si O Si Si Si O O O O Si Si O O O O Si O O O O O Si O Si O O O O O Si O Si O Si O O O O O O O O O Si O Si Si Si Si O Si O O O O O Si Si O O O O O O Si O O O O O O Hf O O O O O Hf O O Hf O Hf O O Hf O O O Hf Hf O Hf Hf O O Hf O O O O Hf Hf O Hf Hf Hf O O O O Hf O O O O O O O Hf O Hf Hf O O Hf O O O O Hf Hf Hf O Hf O O V V O V V O V O O O O V V V O O O O O O O O O O O O O O", "tags": "1001111011100101110100101010010110101001110001111110100011100001001110101122122121122222211111211212222112122221212111122211111121222121212111221111111111111111111111111111", "positions_angstrom": [[8.281, 2.349, 11.394], [10.06, 7.42, 6.344], [2.42, 7.739, 7.482], [3.644, 8.04, 9.79], [9.59, 9.542, 13.822], [0.65, 3.519, 9.464], [6.209, 5.538, 10.267], [6.4, 3.985, 6.89], [5.507, 10.251, 10.596], [2.375, 1.518, 12.038], [6.512, 3.642, 13.523], [7.18, 6.887, 6.037], [9.618, 8.591, 7.396], [3.952, 1.186, 12.197], [2.889, 2.609, 8.406], [0.643, 9.338, 9.787], [0.548, 3.517, 11.078], [7.45, 4.7, 9.633], [6.654, 5.325, 5.948], [0.169, 4.986, 11.638], [2.307, 5.9, 5.686], [6.117, 7.909, 5.307], [4.936, 5.034, 11.158], [0.992, 3.598, 6.88], [4.089, 4.178, 10.078], [8.722, 7.001, 5.478], [9.852, 7.492, 11.014], [6.251, 1.048, 8.454], [8.091, 9.01, 7.76], [5.396, 4.09, 12.407], [3.432, 8.661, 8.332], [1.933, 3.06, 11.794], [1.973, 0.744, 10.675], [0.709, 1.144, 8.328], [7.769, 0.9, 10.906], [4.889, 4.062, 7.46], [9.436, 6.003, 11.355], [2.571, 5.163, 8.161], [4.986, 8.916, 5.932], [1.813, 7.829, 11.67], [1.525, 0.091, 9.269], [10.363, 9.579, 12.384], [0.806, 8.001, 5.44], [0.138, 6.085, 7.104], [6.625, 2.439, 6.309], [5.862, 10.358, 13.289], [4.137, 6.493, 15.63], [7.521, 3.275, 10.34], [9.887, 2.425, 11.414], [8.765, 5.533, 9.969], [3.395, 7.739, 11.354], [2.778, 10.134, 8.325], [0.456, 8.613, 11.232], [1.266, 2.675, 8.215], [3.678, 4.028, 8.526], [6.469, 0.862, 6.829], [4.076, 6.308, 11.7], [4.824, 10.323, 12.061], [7.795, 2.916, 12.82], [7.447, 4.266, 8.089], [7.717, 10.283, 6.773], [4.834, 8.659, 7.538], [3.55, 8.438, 5.245], [6.815, 0.222, 9.774], [1.484, 5.181, 6.935], [7.299, 7.582, 7.523], [1.667, 1.03, 13.412], [7.73, 9.486, 9.253], [2.165, 2.308, 15.779], [5.354, 0.035, 5.904], [4.036, 8.927, 12.247], [2.321, 7.546, 5.867], [2.536, 8.214, 21.091], [8.727, 4.912, 18.733], [3.721, 4.413, 24.704], [6.167, 7.907, 24.751], [10.379, 0.894, 20.89], [6.486, 6.155, 22.939], [7.603, 0.907, 23.219], [5.272, 0.936, 21.11], [3.766, 6.152, 22.743], [2.907, 9.832, 18.957], [0.464, 6.125, 19.173], [9.02, 9.655, 22.742], [7.604, 4.406, 23.225], [8.974, 7.908, 24.7], [3.72, 0.908, 24.694], [2.355, 7.904, 23.221], [6.162, 0.903, 24.744], [1.404, 4.313, 19.348], [7.82, 0.909, 21.157], [2.051, 8.167, 17.313], [9.331, 9.587, 20.635], [8.098, 7.374, 18.034], [8.968, 0.909, 24.696], [0.333, 9.607, 19.172], [1.47, 7.872, 19.434], [10.268, 6.155, 24.328], [7.895, 7.939, 20.991], [2.355, 4.406, 23.225], [5.02, 9.653, 24.323], [6.485, 2.657, 22.937], [1.24, 9.656, 22.941], [3.796, 5.458, 17.419], [1.514, 0.249, 16.956], [6.165, 4.402, 24.755], [4.556, 4.499, 19.019], [9.014, 2.66, 22.743], [5.017, 6.154, 24.331], [2.352, 0.907, 23.224], [3.765, 2.663, 22.745], [9.353, 6.036, 20.59], [7.606, 7.905, 23.225], [4.096, 2.699, 20.586], [1.236, 6.155, 22.934], [2.782, 2.416, 18.852], [3.163, 6.537, 19.14], [6.644, 0.023, 15.839], [9.302, 2.657, 20.633], [8.972, 4.413, 24.701], [3.768, 9.653, 22.739], [1.235, 2.656, 22.934], [2.629, 0.946, 21.018], [5.098, 8.003, 20.736], [2.709, 4.328, 20.954], [10.378, 7.813, 20.843], [1.313, 0.878, 19.416], [4.059, 0.895, 17.004], [10.267, 9.654, 24.33], [4.47, 5.971, 20.646], [0.917, 7.903, 24.751], [0.911, 0.907, 24.752], [5.017, 2.656, 24.33], [5.401, 4.152, 21.167], [0.915, 4.403, 24.751], [7.946, 4.36, 21.062], [3.724, 7.906, 24.693], [4.058, 9.723, 20.685], [10.266, 2.656, 24.328], [6.641, 8.198, 19.346], [8.821, 5.978, 15.707], [6.644, 4.126, 19.391], [6.491, 9.654, 22.931], [9.014, 6.157, 22.742], [7.93, 6.54, 14.296], [2.797, 9.661, 17.128], [8.918, 8.067, 14.076], [5.083, 7.849, 15.858], [6.849, 0.727, 14.439], [8.445, 0.221, 13.836], [0.953, 1.092, 15.039], [7.905, 9.92, 19.229], [0.271, 2.632, 19.1], [6.908, 5.011, 14.31], [4.402, 3.621, 16.59], [3.347, 2.384, 17.014], [6.61, 0.894, 19.791], [8.147, 5.824, 17.381], [6.64, 5.129, 17.318], [8.436, 6.007, 12.646], [5.555, 10.004, 19.203], [6.134, 2.401, 14.531], [3.934, 9.172, 15.753], [0.19, 9.928, 14.945], [6.522, 7.535, 14.815], [5.577, 2.245, 19.146], [10.2, 2.037, 15.023], [10.462, 4.384, 20.928], [7.878, 2.358, 19.225], [6.336, 6.159, 19.739], [2.071, 4.64, 17.474], [5.423, 7.736, 17.498]]}, "structure_after_r2SCAN": {"cell_angstrom": [10.5, 10.5, 30.0], "elements": "Si Si O O Si O O Si O Si Si Si O O O O Si Si O O O O Si O O O O O Si O Si O O O O O Si O Si O Si O O O O O O O O O Si O Si Si Si Si O Si O O O O O Si Si O O O O O O Si O O O O O O Hf O O O O O Hf O O Hf O Hf O O Hf O O O Hf Hf O Hf Hf O O Hf O O O O Hf Hf O Hf Hf Hf O O O O Hf O O O O O O O Hf O Hf Hf O O Hf O O O O Hf Hf Hf O Hf O O V V O V V O V O O O O V V V O O O O O O O O O O O O O O", "tags": "1001111011100101110100101010010110101001110001111110100011100001001110101122122121122222211111211212222112122221212111122211111121222121212111221111111111111111111111111111", "positions_angstrom": [[8.302, 2.354, 11.375], [10.06, 7.42, 6.344], [2.42, 7.739, 7.482], [3.668, 8.036, 9.781], [9.655, 9.521, 13.778], [0.669, 3.525, 9.46], [6.239, 5.557, 10.259], [6.4, 3.985, 6.89], [5.523, 10.247, 10.596], [2.402, 1.505, 12.016], [6.546, 3.635, 13.497], [7.18, 6.887, 6.037], [9.618, 8.591, 7.396], [3.977, 1.182, 12.186], [2.889, 2.609, 8.406], [0.664, 9.325, 9.758], [0.58, 3.514, 11.07], [7.465, 4.703, 9.625], [6.654, 5.325, 5.948], [0.221, 4.994, 11.61], [2.307, 5.9, 5.686], [6.117, 7.909, 5.307], [4.967, 5.039, 11.145], [0.992, 3.598, 6.88], [4.111, 4.186, 10.069], [8.722, 7.001, 5.478], [9.864, 7.487, 10.964], [6.251, 1.048, 8.454], [8.091, 9.01, 7.76], [5.431, 4.082, 12.379], [3.432, 8.661, 8.332], [1.962, 3.05, 11.784], [1.988, 0.737, 10.66], [0.709, 1.144, 8.328], [7.787, 0.91, 10.882], [4.889, 4.062, 7.46], [9.488, 5.988, 11.282], [2.571, 5.163, 8.161], [4.986, 8.916, 5.932], [1.828, 7.793, 11.634], [1.528, 0.09, 9.258], [10.416, 9.57, 12.337], [0.806, 8.001, 5.44], [0.138, 6.085, 7.104], [6.625, 2.439, 6.309], [5.898, 10.341, 13.272], [4.319, 6.417, 15.514], [7.519, 3.287, 10.348], [9.908, 2.436, 11.393], [8.815, 5.499, 9.909], [3.414, 7.734, 11.342], [2.778, 10.134, 8.325], [0.484, 8.591, 11.193], [1.266, 2.675, 8.215], [3.678, 4.028, 8.526], [6.469, 0.862, 6.829], [4.109, 6.31, 11.693], [4.842, 10.314, 12.059], [7.838, 2.904, 12.812], [7.447, 4.266, 8.089], [7.717, 10.283, 6.773], [4.834, 8.659, 7.538], [3.55, 8.438, 5.245], [6.821, 0.222, 9.771], [1.484, 5.181, 6.935], [7.299, 7.582, 7.523], [1.681, 0.99, 13.363], [7.734, 9.483, 9.252], [2.317, 2.244, 15.65], [5.354, 0.035, 5.904], [4.032, 8.931, 12.237], [2.321, 7.546, 5.867], [2.866, 8.081, 20.927], [8.994, 4.851, 18.563], [4.059, 4.288, 24.547], [6.504, 7.783, 24.594], [10.686, 0.775, 20.746], [6.824, 6.031, 22.782], [7.941, 0.783, 23.062], [5.612, 0.821, 20.974], [4.103, 6.028, 22.586], [3.189, 9.706, 18.791], [0.762, 5.997, 19.011], [9.358, 9.53, 22.586], [7.942, 4.282, 23.068], [9.312, 7.783, 24.543], [4.058, 0.784, 24.538], [2.693, 7.78, 23.064], [6.5, 0.778, 24.587], [1.697, 4.185, 19.21], [8.145, 0.796, 21.0], [2.233, 8.08, 17.163], [9.639, 9.458, 20.484], [8.313, 7.302, 17.799], [9.306, 0.785, 24.539], [0.622, 9.478, 19.047], [1.767, 7.74, 19.283], [10.606, 6.03, 24.171], [8.226, 7.787, 20.801], [2.693, 4.282, 23.068], [5.358, 9.529, 24.166], [6.823, 2.533, 22.78], [1.578, 9.531, 22.784], [4.098, 5.308, 17.265], [1.682, 0.182, 16.862], [6.503, 4.278, 24.598], [4.844, 4.364, 18.884], [9.352, 2.536, 22.586], [5.355, 6.029, 24.174], [2.69, 0.783, 23.067], [4.102, 2.539, 22.588], [9.67, 5.923, 20.444], [7.944, 7.78, 23.068], [4.406, 2.596, 20.432], [1.574, 6.03, 22.777], [3.05, 2.311, 18.735], [3.456, 6.412, 18.961], [6.738, 0.025, 15.792], [9.603, 2.539, 20.48], [9.31, 4.288, 24.544], [4.106, 9.528, 22.582], [1.573, 2.531, 22.777], [2.956, 0.81, 20.862], [5.409, 7.894, 20.59], [3.018, 4.216, 20.809], [10.708, 7.684, 20.712], [1.595, 0.757, 19.279], [4.217, 0.817, 16.861], [10.605, 9.53, 24.173], [4.762, 5.864, 20.488], [1.254, 7.779, 24.594], [1.249, 0.783, 24.596], [5.355, 2.531, 24.173], [5.714, 4.042, 21.016], [1.253, 4.279, 24.594], [8.261, 4.255, 20.898], [4.062, 7.782, 24.536], [4.356, 9.598, 20.522], [10.604, 2.532, 24.171], [6.924, 8.09, 19.183], [8.996, 5.879, 15.524], [6.938, 4.022, 19.234], [6.829, 9.53, 22.774], [9.352, 6.033, 22.586], [8.033, 6.499, 14.189], [2.974, 9.573, 16.978], [9.015, 8.027, 14.001], [5.235, 7.797, 15.737], [6.918, 0.718, 14.387], [8.507, 0.191, 13.776], [1.034, 1.048, 15.017], [8.188, 9.813, 19.097], [0.549, 2.507, 18.95], [6.947, 5.005, 14.271], [4.648, 3.488, 16.419], [3.527, 2.316, 16.868], [6.904, 0.785, 19.657], [8.374, 5.732, 17.209], [6.862, 5.026, 17.174], [8.461, 5.964, 12.548], [5.834, 9.903, 19.048], [6.168, 2.374, 14.475], [4.061, 9.109, 15.595], [0.252, 9.893, 14.91], [6.641, 7.533, 14.698], [5.863, 2.128, 18.99], [10.288, 2.002, 15.062], [10.771, 4.26, 20.771], [8.167, 2.243, 19.084], [6.606, 6.05, 19.571], [2.387, 4.467, 17.33], [5.632, 7.692, 17.362]]}, "run_times": ["melt and quench of 2 cells with the learned potential PET-MAD, 64 runs (172 atoms): 2,081 to 5,936 s each on 4 vCPUs (AMD EPYC, Intel Xeon).", "r²SCAN relaxation, 128 runs (172 atoms): 104 to 733 s each on 16 vCPUs (AMD EPYC, Intel Xeon).", "HSE06 single point, 4 runs (172 atoms): 557 to 805 s each on 16 vCPUs (AMD EPYC)."]}